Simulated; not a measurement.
{"reaction": "[Mn(H₂O)₆]²⁺ + C₄H₄O₆²⁻ ⇌ [Mn(C₄H₄O₆)(H₂O)₃] + 3 H₂O", "what": "Binding of C₄H₄O₆²⁻, to give Mn(II) with 1 × L-tartrate, at a net charge of 0", "ligand": {"name": "L-tartrate", "as_a_neutral_molecule": "C₄H₆O₆", "SMILES_without_its_movable_protons,_and_with_its_donors_numbered": "[O-:2]C(=[O:3])[C@H]([O-:1])[C@@H]([O-:6])C([O-:4])=[O:5]"}, "about": "An equilibrium in water at 25 °C and infinite dilution, of the sort that decides what wet etches, cleans and polishes dissolve and keep in solution. A complex here has one central atom, and is given in its lowest form found, with whatever number of bound waters that has. Ions and ligands are crossed to fill series, so many of these species would really precipitate, polymerise or react further, or form too slowly to be seen, and none of that is considered.", "series": ["Binding of C₄H₄O₆²⁻, to give M(II) with 1 × L-tartrate, at a net charge of 0", "Binding of L, with a charge of −2, to give Mn(II) with 1 × L, at a net charge of 0", "Binding of C₄H₄O₆²⁻, to give Mn(II) with n × L-tartrate, at a net charge of +2 − 2n"], "method": {"solvent": "There are two models of the water, both inside a continuum. The fuller one gives each solute 12 explicit outer waters, beyond any that are bound to its centre. The other has no outer waters. The continuum has no hydrogen bonds, and hydrates small or highly charged ions too weakly, so without outer waters a reaction that neutralises charge is often too favourable by many powers of ten.", "structures": "The learned potential OrbMol-v2, with a cheap continuum and corrections from DFT, searched the number of bound waters, the donors, the protons' places, the shape and the conformation. The lowest forms were then relaxed in B3LYP-D4 by PySCF, in C-PCM water with SMD's radii, with def2-SVP on H to F, def2-TZVP on heavier atoms (less the main groups' f functions), and diffuse functions on N, chalcogens and halogens. They were ranked by their free energy in ωB97M-V, the main method, less 8 kJ/mol for each bound water, which is our estimate of its gain from outer waters. The lowest was given outer waters, as were any close second and any likely form with one or two more bound waters, which may last only among outer ones. The lowest of those was then taken, by that method and the potential's vibrations, or by DFT's own where those were in doubt. It's used in every method. The model with no outer waters uses the form from which that cluster was begun, which needn't be its own lowest. Except under its clusters, a species is described below as it is with no outer waters.", "outer_waters": "The learned potential searched about 250 arrangements of the outer waters on that form, and B3LYP-D4 relaxed the whole of the likeliest cluster in which the solute keeps its protons and ligands. Its vibrations are from one-sided differences of DFT's forces, less the potential's estimate of their anharmonic error. A solute X has the chemical potential of X(H₂O)₁₂, less that of (H₂O)₁₂ at a twelfth of the liquid's concentration. One minimum so stands for the liquid's many arrangements. Bound waters may come off as it relaxes, which leaves more than 12 outer ones, and those further ones are subtracted at water's own chemical potential. The solute's conformation isn't searched again among the waters, so it may keep an inner hydrogen bond that they would really open. A free ligand, or an ion with only water's ligands, usually has the mean of two or three independent searches. Any CCSD(T) value with outer waters is ωB97M-V's, plus what CCSD(T) changes in the reaction without them, in which each proton is for this counted as H₃O⁺ less H₂O. There is none if a species has another form among the waters.", "free_energies": "All methods share the terms for nuclear motion: a rigid rotor with B3LYP-D4's unscaled harmonic vibrations, from differences of its forces, with Grimme's free-rotor entropy for modes under about 100 cm⁻¹. Small imaginary wavenumbers, which waters' nearly free turns often give, count as real. The terms include the spin's multiplicity and the symmetry number, which for a complex and its clusters is that of its donors on the nearest ideal polyhedron, halved if it's chiral and its ligand isn't. A linear complex has the whole molecule's, if that is larger. Other forms, conformers and orbital degeneracy aren't counted. Solutes are at 1 mol/L, and water is the pure liquid.", "energies": "Final energies are single points by PySCF, in the def2-TZVPD basis with density fitting, in SMD's continuum of water at 25 °C, with SMD18's radii for Br and I and at least 2 Å for each metal. Elements past Kr have def2's scalar-relativistic core potentials, and there is no other relativity, no spin–orbit coupling and no counterpoise correction. The second continuum is C-PCM, with 1.2 times the van der Waals radii (1.32 Å for H, and at least 2.4 Å for metals) and no surface tensions. The values in a vacuum are on the same structures. There most ions with two or more negative charges don't bind their last electrons, which only the basis holds in. Open shells are unrestricted. Several fillings of the centre's open shell were tried where its levels lie close.", "water": "With outer waters, a water molecule's chemical potential is the step from (H₂O)₁₂ to (H₂O)₁₃, by the means of about 16 searches of each. Without them, it's that of one molecule in the continuum, at 55.34 mol/L.", "properties": "Charges, spins and Wiberg's bond orders are of ωB97M-V's orbitals in SMD, in intrinsic atomic orbitals that are built on the free atoms' Hartree–Fock orbitals. The frontier levels are that calculation's too, where the lowest empty one is often a diffuse state, and the dipole is about the centre of mass.", "tests": "Of 464 species that were searched again with twice the starts, 13 came out over 14 kJ/mol lower with outer waters, which is 2.5 powers of ten in a constant, and 13 as much higher. The largest fall was 25 kJ/mol. Of 925 searches of outer waters on ions that had several, 1 ended over 25 kJ/mol above their middle one, or the lower of two. Such a stray is left out, but wouldn't be noticed in a complex with a ligand, which nearly always has only one. In 189 reactions with no outer waters, ωB97M-V/def2-QZVPPD was 2.9 kJ/mol from the main method on average (4.2% of their free energies' mean size). In 189 reactions with no outer waters, ωB97M-V by Psi4 was 0.9 kJ/mol from the main method on average (1.3% of their free energies' mean size).", "runs": "The runs below include those on rival forms, whose warnings needn't apply to the forms that are used."}, "results": [{"model": "with 12 outer waters", "equation": "[Mn(H₂O)₆]²⁺ + C₄H₄O₆²⁻ ⇌ [Mn(C₄H₄O₆)(H₂O)₃] + 3 H₂O", "known_error": "Against 553 binding constants that were measured, or follow from measured constants, ωB97M-V's values with 12 outer waters were 2.5 powers of ten off on average (50% of their mean size), with a mean error of +1.8. The other methods' average misses were: PBE0-D3(BJ) 3.3, r²SCAN-D4 2.9, CCSD(T) 2.5 (on 131). Between like-charged cases that differ only in the ion or the ligand, the 2741 changes were off by 67% of their measured mean size, and 92% of the 1754 of a power of ten or more had the right sign. Within one oxidation state, the 2708 changes were off by 67% of their measured mean size, and 92% of the 1736 of a power of ten or more had the right sign. The check of ωB97M-V, whose marks were 2 powers of ten, 50% and 85%, was missed. For the 80 with a ligand that we class, like this one, as binding by three or more donors, the mean error was +6.2, with a standard deviation of 4.0. For the 77 with this case's charges, the mean error was +2.1, with a standard deviation of 2.1. For the 22 with this ion, the mean error was +1.9, with a standard deviation of 3.3. For the 13 with this ligand, the mean error was +1.7, with a standard deviation of 2.1.", "scatter": "Independent searches of one solute's outer waters scatter by about 6 kJ/mol, which here is a standard deviation of about 1.4 in the value.", "log₁₀ K of binding": {"ωB97M-V": 2.1, "PBE0-D3(BJ)": 3.9, "r²SCAN-D4": 3.5}, "agreement": "The 3 methods agree in sign, and span 1.8, or 86% of ωB97M-V's value. They share the structures and the model of the water, whose errors aren't in that spread."}, {"model": "with no outer waters", "equation": "[Mn(H₂O)₆]²⁺ + C₄H₄O₆²⁻ ⇌ [Mn(C₄H₄O₆)(H₂O)₃] + 3 H₂O", "known_error": "Against 553 binding constants that were measured, or follow from measured constants, ωB97M-V's values with no outer waters were 9.3 powers of ten off on average (185% of their mean size), with a mean error of +9.3. The other methods' average misses were: PBE0-D3(BJ) 10.0, r²SCAN-D4 10.1, LC-ωPBE-D3(BJ) 10.4, CCSD(T) 9.1 (on 188). Between like-charged cases that differ only in the ion or the ligand, the 2741 changes were off by 121% of their measured mean size, and 93% of the 1754 of a power of ten or more had the right sign. Within one oxidation state, the 2708 changes were off by 120% of their measured mean size, and 93% of the 1736 of a power of ten or more had the right sign. The check of ωB97M-V, whose marks were 2 powers of ten, 50% and 85%, was missed. For the 80 with a ligand that we class, like this one, as binding by three or more donors, the mean error was +16.8, with a standard deviation of 9.9. For the 77 with this case's charges, the mean error was +10.2, with a standard deviation of 3.4. For the 22 with this ion, the mean error was +7.7, with a standard deviation of 5.3. For the 13 with this ligand, the mean error was +6.7, with a standard deviation of 3.4.", "log₁₀ K of binding": {"ωB97M-V": 9.9, "PBE0-D3(BJ)": 9.9, "r²SCAN-D4": 9.7, "LC-ωPBE-D3(BJ)": 10.7}, "agreement": "The 4 methods agree in sign, and span 1.0, or 10% of ωB97M-V's value. They share the structures and the model of the water, whose errors aren't in that spread.", "in_another_continuum": {"ωB97M-V in C-PCM": 14.8}}], "free_energy's_parts_kJ_per_mol": {"ωB97M-V energy in a vacuum": -1334.0, "ωB97M-V SMD solvation": 1314.0, "B3LYP-D4 nuclear motion, with spin and symmetry": -36.6, "total with no outer waters": -56.7, "ωB97M-V change to the model with outer waters": 44.7, "total with 12 outer waters": -12.0}, "species": [{"species": "[Mn(H₂O)₆]²⁺", "spin": "sextet", "spins_tried": ["sextet"], "ωB97M-V_⟨S²⟩": 8.752, "coordination_number": 6, "shape": "octahedral", "bonds_to_the_centre": [{"donor": "H₂O", "B3LYP-D4_lengths_Å": [2.21, 2.212, 2.213, 2.213, 2.215, 2.215], "ωB97M-V_bond_orders": [0.15, 0.15, 0.15, 0.15, 0.15, 0.15]}], "ωB97M-V_charges_e": {"Mn": 1.48, "H₂O, on average": 0.09}, "ωB97M-V_spin_on_the_centre": 4.81, "most_positive_proton": {"on": "O", "ωB97M-V_charge_e": 0.435, "B3LYP-D4_bond_length_Å": 0.971}, "ωB97M-V_levels_eV": {"highest filled": -10.016, "lowest empty": 0.285}, "ωB97M-V_dipole_D": 3.4, "ωB97M-V_SMD_solvation_energy_kJ_per_mol": -900.8, "B3LYP-D4_zero_point_energy_kJ_per_mol": 376.2, "symmetry_number": 24, "searched": {"relaxations by the learned potential": 264, "constitutions ranked by DFT": 10, "forms that DFT began to relax": 6}, "other_forms": [{"form": "[Mn(H₂O)₇]²⁺", "spin": "sextet", "shape": "capped trigonal prismatic", "donors": {"H₂O": 7}, "free_energy_above_it_with_no_outer_waters_kJ_per_mol": {"ωB97M-V": 15.7, "PBE0-D3(BJ)": 20.6, "r²SCAN-D4": 13.2, "LC-ωPBE-D3(BJ)": 22.6}}, {"form": "[Mn(H₂O)₅]²⁺", "spin": "sextet", "shape": "trigonal bipyramidal", "donors": {"H₂O": 5}, "free_energy_above_it_with_no_outer_waters_kJ_per_mol": {"ωB97M-V": 18.7, "PBE0-D3(BJ)": 15.2, "r²SCAN-D4": 19.7, "LC-ωPBE-D3(BJ)": 13.6}}], "forms_compared_with_outer_waters": {"about": "Each is from its own search, and as DFT left it. Their free energies are by ωB97M-V and the learned potential's vibrations, and are unsure by about 10 kJ/mol. ", "forms": [{"form": "[Mn(H₂O)₆]²⁺", "spin": "sextet", "shape": "octahedral", "donors": {"H₂O": 6}, "free_energy_kJ_per_mol": 0}, {"form": "[Mn(H₂O)₇]²⁺", "spin": "sextet", "shape": "capped trigonal prismatic", "donors": {"H₂O": 7}, "free_energy_kJ_per_mol": 14}]}, "its_clusters_with_outer_waters": [{"hydrogen_bonds_given_to_the_outer_waters": 12, "hydrogen_bonds_taken_from_them": 3, "ωB97M-V_charge_on_them_e": 0.6, "B3LYP-D4_bonds_to_the_centre_Å": {"H₂O": [2.188, 2.193, 2.224, 2.242, 2.256, 2.274]}, "ωB97M-V_chemical_potential_less_that_with_no_outer_waters_kJ_per_mol": -12.7}, {"hydrogen_bonds_given_to_the_outer_waters": 12, "hydrogen_bonds_taken_from_them": 4, "ωB97M-V_charge_on_them_e": 0.56, "B3LYP-D4_bonds_to_the_centre_Å": {"H₂O": [2.191, 2.219, 2.229, 2.239, 2.254, 2.256]}, "ωB97M-V_chemical_potential_less_that_with_no_outer_waters_kJ_per_mol": -19.8}]}, {"species": "C₄H₄O₆²⁻", "spin": "singlet", "the_ligands'_movable_protons_are_on": {"alcohol O": 2}, "most_positive_proton": {"on": "O", "ωB97M-V_charge_e": 0.388, "B3LYP-D4_bond_length_Å": 0.979}, "ωB97M-V_most_negative_donor's_charge_e": -0.76, "ωB97M-V_levels_eV": {"highest filled": -9.441, "lowest empty": 1.04}, "ωB97M-V_dipole_D": 1.06, "ωB97M-V_SMD_solvation_energy_kJ_per_mol": -818.2, "B3LYP-D4_zero_point_energy_kJ_per_mol": 233.3, "symmetry_number": 2, "searched": {"relaxations by the learned potential": 220, "constitutions ranked by DFT": 2, "forms that DFT began to relax": 2}, "its_clusters_with_outer_waters": [{"hydrogen_bonds_given_to_the_outer_waters": 0, "hydrogen_bonds_taken_from_them": 10, "ωB97M-V_charge_on_them_e": -0.6, "ωB97M-V_chemical_potential_less_that_with_no_outer_waters_kJ_per_mol": -13.2}, {"hydrogen_bonds_given_to_the_outer_waters": 0, "hydrogen_bonds_taken_from_them": 9, "ωB97M-V_charge_on_them_e": -0.59, "ωB97M-V_chemical_potential_less_that_with_no_outer_waters_kJ_per_mol": -13.2}, {"hydrogen_bonds_given_to_the_outer_waters": 0, "hydrogen_bonds_taken_from_them": 9, "ωB97M-V_charge_on_them_e": -0.6, "ωB97M-V_chemical_potential_less_that_with_no_outer_waters_kJ_per_mol": -10.6}]}, {"species": "[Mn(C₄H₄O₆)(H₂O)₃]", "spin": "sextet", "spins_tried": ["sextet"], "ωB97M-V_⟨S²⟩": 8.752, "coordination_number": 6, "shape": "octahedral", "opposite_each_other": ["H₂O and alcohol OH of C₄H₄O₆", "H₂O and carboxyl O of C₄H₄O₆", "H₂O and carboxyl O of C₄H₄O₆"], "bonds_to_the_centre": [{"donor": "carboxyl O of C₄H₄O₆", "B3LYP-D4_lengths_Å": [2.145, 2.159], "ωB97M-V_bond_orders": [0.19, 0.18]}, {"donor": "alcohol OH of C₄H₄O₆", "B3LYP-D4_lengths_Å": [2.269], "ωB97M-V_bond_orders": [0.12]}, {"donor": "H₂O", "B3LYP-D4_lengths_Å": [2.206, 2.214, 2.229], "ωB97M-V_bond_orders": [0.15, 0.15, 0.14]}], "ωB97M-V_charges_e": {"Mn": 1.45, "C₄H₄O₆": -1.7, "H₂O, on average": 0.08}, "ωB97M-V_spin_on_the_centre": 4.79, "the_ligands'_movable_protons_are_on": {"alcohol O, bound to the centre": 1, "alcohol O": 1}, "most_positive_proton": {"on": "O", "ωB97M-V_charge_e": 0.436, "B3LYP-D4_bond_length_Å": 0.971}, "ωB97M-V_levels_eV": {"highest filled": -9.074, "lowest empty": 0.516}, "ωB97M-V_dipole_D": 26.74, "ωB97M-V_SMD_solvation_energy_kJ_per_mol": -312.6, "B3LYP-D4_zero_point_energy_kJ_per_mol": 426.9, "symmetry_number": 1, "searched": {"relaxations by the learned potential": 528, "constitutions ranked by DFT": 58, "forms that DFT began to relax": 12}, "other_forms": [{"form": "[Mn(C₄H₄O₆)(H₂O)₄]", "spin": "sextet", "shape": "octahedral", "donors": {"carboxyl O of C₄H₄O₆": 2, "H₂O": 4}, "the_ligands'_movable_protons_are_on": {"alcohol O": 2}, "free_energy_above_it_with_no_outer_waters_kJ_per_mol": {"ωB97M-V": 6.9, "PBE0-D3(BJ)": 7.3, "r²SCAN-D4": 0.6, "LC-ωPBE-D3(BJ)": 13.8}}, {"form": "[Mn(C₄H₄O₆)(H₂O)₅]", "spin": "sextet", "shape": "octahedral", "donors": {"carboxyl O of C₄H₄O₆": 1, "H₂O": 5}, "the_ligands'_movable_protons_are_on": {"alcohol O": 2}, "free_energy_above_it_with_no_outer_waters_kJ_per_mol": {"ωB97M-V": 18.2, "PBE0-D3(BJ)": 15.3, "r²SCAN-D4": 9.0, "LC-ωPBE-D3(BJ)": 25.7}}], "B3LYP-D4_harmonic_wavenumbers_cm⁻¹": "6 33 42 57 59 64 74 87 93 100 121 149 156 174 195 221 259 277 286 294 300 316 327 329 352 370 398 425 434 473 494 496 513 549 647 711 764 856 870 960 1038 1072 1127 1185 1206 1308 1327 1346 1357 1445 1448 1570 1573 1574 1619 1640 3003 3099 3614 3748 3753 3753 3755 3828 3829 3831", "B3LYP-D4_atoms_Å": "Mn 0.000 0.000 0.000; O -0.065 0.305 2.137; C -0.387 1.466 2.558; O -0.317 1.851 3.738; C -0.855 2.470 1.487; O -1.427 1.714 0.417; C 0.307 3.358 0.968; O 0.601 4.358 1.916; C 1.591 2.587 0.585; O 1.470 1.554 -0.149; O 2.669 3.053 1.001; H -1.611 3.138 1.924; H -0.060 3.820 0.030; O -0.127 -0.026 -2.210; O -1.724 -1.412 0.021; O 1.441 -1.667 0.107; H -1.709 2.304 -0.302; H 1.576 4.361 1.993; H -0.989 -0.229 -2.608; H 0.192 0.768 -2.670; H -2.606 -1.005 0.042; H -1.769 -2.088 -0.674; H 1.424 -2.324 -0.608; H 1.452 -2.181 0.931", "forms_compared_with_outer_waters": {"about": "Each is from its own search, and as DFT left it. Their free energies are by ωB97M-V and the learned potential's vibrations, and are unsure by about 10 kJ/mol. ", "forms": [{"form": "[Mn(C₄H₄O₆)(H₂O)₃]", "spin": "sextet", "shape": "octahedral", "donors": {"carboxyl O of C₄H₄O₆": 2, "alcohol OH of C₄H₄O₆": 1, "H₂O": 3}, "the_ligands'_movable_protons_are_on": {"alcohol O, bound to the centre": 1, "alcohol O": 1}, "free_energy_kJ_per_mol": 0}, {"form": "[Mn(C₄H₄O₆)(H₂O)₄]", "spin": "sextet", "shape": "octahedral", "donors": {"carboxyl O of C₄H₄O₆": 2, "H₂O": 4}, "the_ligands'_movable_protons_are_on": {"alcohol O": 2}, "free_energy_kJ_per_mol": 2}, {"form": "[Mn(C₄H₄O₆)(H₂O)₅]", "spin": "sextet", "shape": "octahedral", "donors": {"carboxyl O of C₄H₄O₆": 1, "H₂O": 5}, "the_ligands'_movable_protons_are_on": {"alcohol O": 2}, "free_energy_kJ_per_mol": 4}]}, "its_clusters_with_outer_waters": [{"hydrogen_bonds_given_to_the_outer_waters": 7, "hydrogen_bonds_taken_from_them": 8, "ωB97M-V_charge_on_them_e": 0.01, "B3LYP-D4_bonds_to_the_centre_Å": {"carboxyl O of C₄H₄O₆": [2.164, 2.187], "alcohol OH of C₄H₄O₆": [2.271], "H₂O": [2.199, 2.217, 2.274]}, "ωB97M-V_chemical_potential_less_that_with_no_outer_waters_kJ_per_mol": -11.0}], "the_first_cluster's_B3LYP-D4_atoms_Å": "Mn 0.000 0.000 0.000; O -0.382 0.148 2.149; C -0.969 1.192 2.592; O -1.262 1.394 3.784; C -1.294 2.271 1.547; O -1.575 1.604 0.325; C -0.129 3.277 1.371; O -0.073 4.128 2.493; C 1.249 2.645 1.098; O 1.318 1.699 0.246; O 2.223 3.141 1.696; H -2.171 2.843 1.884; H -0.364 3.860 0.460; O -0.321 0.075 -2.192; O -1.478 -1.724 -0.129; O 1.536 -1.560 -0.206; H -1.661 2.233 -0.455; H 0.875 4.231 2.702; H -1.289 0.145 -2.379; H 0.083 0.867 -2.631; H -2.382 -1.324 -0.179; H -1.335 -2.252 -0.934; H 1.182 -2.157 -0.909; H 1.612 -2.114 0.619; O -3.014 0.450 -2.541; H -3.506 0.100 -3.300; H -3.464 0.104 -1.745; O -0.969 -0.751 5.508; H -1.049 -0.005 4.866; H -1.133 -1.545 4.977; O -1.187 -2.390 2.555; H -1.342 -2.455 1.588; H -0.877 -1.456 2.630; O 0.193 -2.633 -2.342; H 0.550 -3.088 -3.119; H 0.077 -1.692 -2.602; O -3.858 -1.326 2.692; H -4.522 -2.015 2.845; H -2.993 -1.788 2.747; O 3.045 1.898 -1.832; H 2.473 1.837 -1.028; H 3.342 0.965 -1.956; O -3.697 -0.195 0.169; H -3.882 -0.591 1.055; H -3.060 0.532 0.346; O 1.551 -2.950 2.100; H 0.602 -2.901 2.355; H 1.747 -3.897 2.024; O -1.814 2.959 -1.926; H -2.330 2.225 -2.319; H -0.929 2.883 -2.341; O 4.671 3.009 0.297; H 3.866 3.029 0.860; H 4.329 2.661 -0.550; O 3.734 -0.782 -1.776; H 3.601 -1.306 -2.580; H 3.017 -1.074 -1.168; O 0.719 2.381 -3.164; H 0.819 2.496 -4.121; H 1.636 2.273 -2.800"}], "run_times": ["a search by a learned potential (OrbMol-v2, with a cheap continuum), with single points by B3LYP-D4 in C-PCM water in PySCF, 2 runs (3 to 22 atoms): 18 to 195 s each on 8 vCPUs (AMD EPYC).", "relaxation of the likeliest forms by B3LYP-D4 in C-PCM water, in PySCF, 3 runs (14 to 22 atoms): 79 to 803 s each on 8 vCPUs (AMD EPYC).", "a search by a learned potential (OrbMol-v2, with a cheap continuum), with single points and forces by B3LYP-D4 in C-PCM water in PySCF (22 atoms): 303 s on 8 vCPUs (AMD EPYC).", "relaxation of the likeliest forms by B3LYP-D4 in C-PCM water, in PySCF (3 atoms): 17 s on 4 vCPUs (AMD EPYC).", "vibrations by B3LYP-D4 in C-PCM water, in PySCF (3 atoms): 5 s on 4 vCPUs (AMD EPYC).", "def2-TZVPD single points in PySCF, in four functionals in SMD water, and in ωB97M-V also in C-PCM and a vacuum, 6 runs (3 to 22 atoms): 11 to 790 s each on 4 vCPUs (AMD EPYC, Intel Xeon).", "vibrations by B3LYP-D4 in C-PCM water, in PySCF, 5 runs (14 to 24 atoms): 124 to 1,149 s each on 16 vCPUs (AMD EPYC, Intel Xeon).", "a search of outer waters by a learned potential (OrbMol-v2, with a cheap continuum), 10 runs (50 to 66 atoms): 606 to 1,579 s each on 32 vCPUs (AMD EPYC, Intel Xeon).", "relaxation with outer waters by B3LYP-D4 in C-PCM water, in PySCF, 7 runs (50 to 58 atoms): 863 to 1,452 s each on 16 vCPUs (AMD EPYC, Intel Xeon).", "def2-TZVPD single points in PySCF, in three functionals in SMD water, 5 runs (50 to 55 atoms): 1,059 to 1,376 s each on 16 vCPUs (AMD EPYC, Intel Xeon).", "def2-TZVPD single points in PySCF, in three functionals in SMD water, 5 runs (58 to 66 atoms): 956 to 1,995 s each on 32 vCPUs (AMD EPYC, Intel Xeon).", "vibrations with outer waters by B3LYP-D4 in C-PCM water, in PySCF, 17 runs (50 to 60 atoms): 1,319 to 4,076 s each on 32 vCPUs (AMD EPYC, Intel Xeon).", "a search by a learned potential (OrbMol-v2, with a cheap continuum), with single points by B3LYP-D4 in C-PCM water in PySCF, 2 runs (14 to 33 atoms): 129 to 713 s each on 16 vCPUs (AMD EPYC).", "relaxation of the likeliest forms by B3LYP-D4 in C-PCM water, in PySCF, 2 runs (27 to 33 atoms): 607 to 1,236 s each on 16 vCPUs (AMD EPYC).", "a search by a learned potential (OrbMol-v2, with a cheap continuum), with single points and forces by B3LYP-D4 in C-PCM water in PySCF (30 atoms): 934 s on 16 vCPUs (Intel Xeon).", "def2-TZVPD single points in PySCF, in four functionals in SMD water, and in ωB97M-V also in C-PCM and a vacuum, 7 runs (24 to 33 atoms): 648 to 1,930 s each on 8 vCPUs (AMD EPYC, Intel Xeon).", "vibrations by B3LYP-D4 in C-PCM water, in PySCF, 2 runs (27 to 30 atoms): 746 to 1,372 s each on 32 vCPUs (AMD EPYC).", "relaxation with outer waters by B3LYP-D4 in C-PCM water, in PySCF, 3 runs (60 to 66 atoms): 1,303 to 2,522 s each on 32 vCPUs (AMD EPYC)."]}